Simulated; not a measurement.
{"formula": "CaNiGa6", "space_group": "P4/mmm", "property": "surface energy and work function", "of": {"face": "(0 0 1)", "termination": "half a plane of Ca, with Ga at 1.21 Å beneath it as cut"}, "method": {"name": "r²SCAN on a slab", "program": "dft", "known_error": "In our r²SCAN tests, work functions were 0.2 eV too low on average and up to 0.7 (37 faces of 16 crystals), and five elements' mean surface energies within 21% of measurement; compounds' are untested."}, "notes": ["The surface stress is rough: in our test on one face of a metal, it went from 0.8 to 1.9 N/m with the mesh and the thickness.", "The cut leaves half of one plane on each side, and a face that ends in a whole plane can have very different values.", "The cut breaks 45.8 Ca–Ga (3.19 to 3.43 Å) and 5.7 Ga–Ga (2.41 Å) bonds per nm², for the two new faces together.", "The slab is bare and stoichiometric. A learned potential (PET-OMat) chose its cut and starting positions, from which r²SCAN relaxed it. A reconstruction may have been missed, and no other thickness was tried."], "values": {"surface_energy_J_per_m2": 0.98, "work_function_eV": 3.48, "tensile_surface_stress_averaged_over_directions_N_per_m": 2.3, "outer_atoms_move_out_from_slab_middle_A": {"Ca": -0.38}}, "structure": {"cell": {"a": 4.18, "c": 8.065}, "sites": [["Ca", "1a", 0, 0, 0], ["Ni", "1b", 0, 0, 0.5], ["Ga", "2h", 0.5, 0.5, 0.1496], ["Ga", "4i", 0, 0.5, 0.3377]], "relaxed_in": "r²SCAN", "starting_structure": "a calculated one from the Open Quantum Materials Database", "slab": {"atoms": 32, "thickness_A": 16.1, "surface_cell": {"a": 4.18, "b": 8.36, "gamma": 90.0}}}, "ground_state": {"method": "r²SCAN", "program": "dft", "energy_above_hull_meV_per_atom": 3, "magnetic_order": "none"}, "notes_on_the_results": {"notes": ["Another cut of this face gives 1.08 J/m², as the mean of its two sides."]}, "run_times": {"this_property": ["The learned potential PET-OMat, first guess at the structure, which DFT may not use (8 atoms): 11 s on 4 vCPUs (AMD EPYC).", "The learned potential PET-OMat, screening and relaxations of candidate slabs, 3 runs (at most 112 atoms): from 30 s (1 face) to 4.9 min (12 faces) on 16 vCPUs (AMD EPYC), summing to 6.1 min.", "r²SCAN relaxation in a fixed cell, 4 runs (cell with vacuum): from 16 s (16 atoms, 81 k-points, 5 steps) to 49 s (32 atoms, 36 k-points, 6 steps) on 16 vCPUs (AMD EPYC), summing to 2.3 min.", "r²SCAN single point, 4 runs: from 18 s (16 atoms, 819 k-points) to 42 s (32 atoms, 65 k-points, cell with vacuum) on 16 vCPUs, summing to 2.2 min.", "r²SCAN single point, 4 runs: from 44 s (8 atoms, 1,521 k-points) to 96 s (8 atoms, 1,495 k-points) on 4 vCPUs (Intel Xeon), summing to 4.4 min.", "Together these used 3.1 vCPU-hours.", "These runs were for 4 cuts of its faces together."]}}